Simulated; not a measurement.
{"formula": "HfPtGa2", "space_group": "Cmcm", "property": "optical response and colour of a metal", "method": {"name": "r²SCAN", "program": "dft", "known_error": "In our tests on 21 metals, its reflectance near 633 nm missed the measured one by 4 percentage points in the median, but by 19 to 28 in copper, TiN and AuAl₂, and in an earlier test by 38 in VN."}, "notes": ["The spectrum is that of independent particles, without local fields or spin–orbit coupling. The free electrons' damping isn't calculated, but taken as 0.1 eV. The transitions between bands are smeared by 0.1 eV, and their lifetimes, which would smooth peaks and dips, are left out.", "A reflectance is a flat surface's at normal incidence, and the colour is that of its mirror reflection in daylight. They and ε are means over polarisations. The film is free-standing and has that mean ε, and the sunlight is AM1.5G. The sphere is far smaller than the wavelength, and a value for a range is a mean over photon energy. The dip is the lowest clear local minimum from 390 to 750 nm, and its place is only rough.", "The lowest plasmon is taken as the first energy at which ε₁ rises through zero with an ε₂ under 2, or under 5 if that zero is sharp. The strongest peak of energy loss can lie far higher. Over 8 eV ε₁ often grazes zero, so the plasmon can be many eV wide, and another zero could have counted. Its energy hasn't been tested against measurement."], "values": {"unscreened_plasma_energy_of_free_electrons_eV": 4.13, "least_unscreened_plasma_energy_over_polarisations_eV": 3.79, "polarisation_of_plasmon_and_onset": "along b", "lowest_plasmon_eV": 16.99, "interband_onset_eV": null, "reflectance_percent": {"450 nm": 53, "550 nm": 52, "633 nm": 53, "650 nm": 55}, "permittivity_at_633_nm": {"ε1": 2.0, "ε2": 22}, "dip_in_reflectance": {"wavelength_nm": 500, "reflectance_percent": 49}, "interband_ε2": {"0.5 eV": 26, "0.75 eV": 18, "1 eV": 20, "1.25 eV": 22, "1.5 eV": 30, "2 eV": 21, "3 eV": 17, "5 eV": 12}, "colour_CIELAB": {"L*": 77, "a*": 2, "b*": -1, "C*": 2}, "sunlight_absorbed_by_an_opaque_piece_percent": 46, "daylight_through_a_10_nm_film_percent": 22, "width_of_hyperbolic_range_eV": 0.0, "absorption_of_a_small_sphere_in_water_um2_per_um3": {"400 to 700 nm": 12, "700 to 1350 nm": 4.0}, "mean_interband_ε2_from_800_to_2500_nm": 22}, "structure": {"cell": {"a": 4.217, "b": 9.789, "c": 6.417}, "sites": [["Hf", "4c", 0, 0.0782, 0.25], ["Pt", "4c", 0, 0.7922, 0.25], ["Ga", "8f", 0, 0.3758, 0.0488]], "relaxed_in": "r²SCAN", "starting_structure": "a calculated one from the Alexandria database"}, "ground_state": {"method": "r²SCAN", "program": "dft", "energy_above_hull_meV_per_atom": 40, "magnetic_order": "none"}, "notes_on_the_results": {"notes": ["The free electrons' plasma energy is 4.13 eV (4.3 along a, 4.3 along b and 3.8 along c). The plasmon is given for light polarised along b, where the crystal conducts best. That polarisation's ε₁ first rises through zero at 0.91 eV, but with an ε₂ of 17 that is too damped to count as a plasmon. The lowest zero that is sharp, or has little loss, is the plasmon at 16.99 eV.", "Up to 8 eV, the mean ε₂ of the transitions between bands has a local peak of 32 at 1.6 eV. For light polarised along b, the ε₂ of the transitions between bands is already over 1 at 0.3 eV, the lowest energy that is looked at, so no onset is given. A clear window, in which it stays under 1 just above the plasmon, is looked for only where the plasmon lies under 5 eV.", "At 633 nm, depending on the polarisation, it reflects 49% along a, 54% along b and 57% along c, a contrast of 8 points.", "The absorption of a small sphere of it in water has no strong, clear peak between 0.5 and 5 eV, but rises to 42 μm² per μm³ by 5 eV. The sphere's plasmon needs ε₁ near −3.5 and a small ε₂.", "From 2.75 eV to 4.30 eV, ε₁ is negative for one polarisation and positive for another, and that is the widest of several such stretches. But to count as hyperbolic it has to be larger in size than ε₂ in both, and no such range is 0.05 eV wide. Within that stretch it comes nearest at 2.86 eV, where ε is 3.5 + 16i along a, −5.4 + 23i along b and 1.3 + 22i along c."]}, "run_times": {"this_property": ["r²SCAN single point with independent-particle optics (8 atoms, 480 k-points, 240-point k-mesh for the optics, 132 bands, k·p interpolation between the k-points): 2.4 min on 4 vCPUs (AMD EPYC)."]}}